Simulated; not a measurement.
{"formula": "Hg2SnS", "space_group": "P2_1/m", "property": "plasma frequency and Fermi velocity", "method": {"name": "r²SCAN+rVV10", "program": "The DFT code and BoltzTraP2 26.3.1", "known_error": "In our tests on 28 metals, its plasma frequencies missed the measured ones by 13% in the median and were mostly too high, most of all in the magnets Fe and FeSn, at 1.7 and 2.6 times the measured."}, "notes": ["BoltzTraP2 interpolated the bands from 773 irreducible k-points. The sums over the Fermi surface are at 300 K, without spin–orbit coupling. The plasma frequency is Drude's, unscreened. All electrons are taken to have one mean free path λ, which isn't calculated. Correlations that make electrons heavier are left out."], "caution": "The crystal's structure or ground state is in some doubt; see the notes after the results.", "structure": {"cell": {"a": 4.249, "b": 4.044, "c": 12.113, "beta": 101.66}, "sites": [["Hg", "2e", -0.015, 0.25, 0.1025], ["Hg", "2e", 0.4878, 0.25, 0.8529], ["Sn", "2e", 0.8891, 0.25, 0.624], ["S", "2e", 0.704, 0.25, 0.405]], "relaxed_in": "r²SCAN+rVV10", "starting_structure": "a calculated one from the Alexandria database"}, "values": {"plasma_frequency_eV": 2.93, "rms_fermi_velocity_1e5_m_per_s": 8.03, "resistivity_times_mean_free_path_1e-16_ohm_m2": 48.9, "lowest_plasma_frequency_eV": 2.02, "highest_plasma_frequency_eV": 3.47, "resistivity_times_mean_free_path_along_best_axis_1e-16_ohm_m2": 37.8, "resistivity_times_mean_free_path_along_worst_axis_1e-16_ohm_m2": 87.1}, "ground_state": {"method": "r²SCAN+rVV10", "program": "dft", "energy_above_hull_meV_per_atom": 46, "magnetic_order": "none"}, "notes_on_the_results": {"notes": ["The plasma frequency is 3.47 eV along b, 3.09 at 3° from a and 2.02 at 3° from the normal to the ab plane, with a root mean square of 2.93. On their own k-mesh, these sums have 0.13 states per eV and atom at the Fermi level.", "The resistivity times λ is 37.8 × 10⁻¹⁶ Ω m² along b, 42.7 at 4° from a and 87.1 at 4° from the normal to the ab plane, with a harmonic mean of 48.9.", "The remaining notes are on the crystal's structure and ground state.", "The crystal's relaxation moved far from the starting structure."]}, "run_times": {"this_property": ["r²SCAN+rVV10 single point with band energies, 5 runs (8 atoms, 240 k-points): from 10 s (bands at 320 k-points) to 20 s (bands at 773 k-points) on 16 vCPUs (Intel Xeon), summing to 72 s.", "BoltzTraP2, band interpolation and Boltzmann transport, 3 runs (8 atoms, 6 bands): from 8 s (112 irreducible k-points) to 9 s (773 irreducible k-points) on 4 vCPUs (Intel Xeon), summing to 25 s.", "Together these used 21 vCPU-minutes."]}}